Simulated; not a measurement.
{"formula": "La7Ru2Ga2", "space_group": "Imm2", "property": "optical response and colour of a metal", "method": {"name": "r²SCAN", "program": "dft", "known_error": "In our tests on 21 metals, its reflectance near 633 nm missed the measured one by 4 percentage points in the median, but by 19 to 28 in copper, TiN and AuAl₂, and in an earlier test by 38 in VN."}, "notes": ["The spectrum is that of independent particles, without local fields or spin–orbit coupling. The free electrons' damping isn't calculated, but taken as 0.1 eV. The transitions between bands are smeared by 0.1 eV, and their lifetimes, which would smooth peaks and dips, are left out.", "A reflectance is a flat surface's at normal incidence, and the colour is that of its mirror reflection in daylight. They and ε are means over polarisations. The film is free-standing and has that mean ε, and the sunlight is AM1.5G. The sphere is far smaller than the wavelength, and a value for a range is a mean over photon energy.", "r²SCAN misplaces the f levels of La, so the transitions from or to them are unreliable.", "The lowest plasmon is taken as the first energy at which ε₁ rises through zero with an ε₂ under 2, or under 5 if that zero is sharp. The strongest peak of energy loss can lie far higher. Over 8 eV ε₁ often grazes zero, so the plasmon can be many eV wide, and another zero could have counted. Its energy hasn't been tested against measurement."], "values": {"unscreened_plasma_energy_of_free_electrons_eV": 1.52, "least_unscreened_plasma_energy_over_polarisations_eV": 1.09, "polarisation_of_plasmon_and_onset": "along a", "lowest_plasmon_eV": 11.43, "interband_onset_eV": null, "reflectance_percent": {"450 nm": 58, "550 nm": 59, "633 nm": 59, "650 nm": 59}, "permittivity_at_633_nm": {"ε1": -1.3, "ε2": 27}, "interband_ε2": {"0.5 eV": 68, "0.75 eV": 63, "1 eV": 44, "1.25 eV": 36, "1.5 eV": 30, "2 eV": 26, "3 eV": 14, "5 eV": 6.0}, "plasmonic_quality_−ε1/ε2_at_633_nm": 0.05, "colour_CIELAB": {"L*": 81, "a*": 0, "b*": 1, "C*": 1}, "sunlight_absorbed_by_an_opaque_piece_percent": 40, "daylight_through_a_10_nm_film_percent": 18, "width_of_hyperbolic_range_eV": 0.0, "absorption_of_a_small_sphere_in_water_um2_per_um3": {"400 to 700 nm": 14, "700 to 1350 nm": 4.2}, "mean_interband_ε2_from_800_to_2500_nm": 47}, "structure": {"cell": {"a": 4.577, "b": 14.702, "c": 9.44}, "sites": [["La", "2a", 0, 0, 0], ["La", "4d", 0, 0.1031, 0.4039], ["La", "4d", 0, 0.3219, 0.647], ["La", "4d", 0, 0.3772, 0.2217], ["Ru", "2a", 0, 0, 0.6752], ["Ru", "2b", 0, 0.5, 0.6986], ["Ga", "4d", 0, 0.2342, 0.9475]], "relaxed_in": "r²SCAN", "starting_structure": "a calculated one from the Alexandria database"}, "ground_state": {"method": "r²SCAN", "program": "dft", "energy_above_hull_meV_per_atom": 65, "magnetic_order": "none"}, "notes_on_the_results": {"notes": ["The free electrons' plasma energy is 1.52 eV (1.8 along a, 1.6 along b and 1.1 along c). The plasmon is given for light polarised along a, where the crystal conducts best. That polarisation's ε₁ first rises through zero at 0.11 eV, but with an ε₂ of 223 that is too damped to count as a plasmon. The lowest zero that is sharp, or has little loss, is the plasmon at 11.43 eV.", "For light polarised along a, the ε₂ of the transitions between bands is already over 1 at 0.3 eV, the lowest energy that is looked at, so no onset is given. A clear window, in which it stays under 1 just above the plasmon, is looked for only where the plasmon lies under 5 eV.", "At 633 nm, by axis, ε is 0.99 + 22i along a, 0.08 + 31i along b and −5.1 + 26i along c. Depending on the polarisation, it reflects 55% along a, 61% along b and 62% along c, a contrast of 7 points.", "The absorption of a small sphere of it in water has no strong, clear peak between 0.5 and 5 eV, but rises to 90 μm² per μm³ by 5 eV. The sphere's plasmon needs ε₁ near −3.5 and a small ε₂.", "From 1.22 eV to 2.18 eV, ε₁ is negative for one polarisation and positive for another. But to count as hyperbolic it has to be larger in size than ε₂ in both, and no such range is 0.05 eV wide. Within that stretch it comes nearest at 1.84 eV, where ε is 2.0 + 23i along a, 2.6 + 31i along b and −3.6 + 29i along c."]}, "run_times": {"this_property": ["r²SCAN single point with independent-particle optics (11 atoms, 225 k-points, 249 bands, k·p interpolation between the k-points): 5.7 min on 4 vCPUs (AMD EPYC)."]}}